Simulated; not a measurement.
{"formula": "Y4Sc3Pd2", "space_group": "C2/m", "property": "a calculation that gave no result", "of": {"calculation": "magnetocrystalline anisotropy", "settings": {"functional": "r2SCAN", "self-consistent": false}}, "method": {"name": "magnetocrystalline anisotropy, for the crystal as relaxed in r²SCAN", "program": "dft"}, "notes": ["The remaining notes are on the crystal's structure and ground state.", "r²SCAN can give a metal moments that are too large, or that the real one lacks, and can choose the wrong order."], "structure": {"cell": {"a": 16.523, "b": 3.578, "c": 8.791, "beta": 114.09}, "sites": [["Y", "4i", 0.2363, 0, 0.1693], ["Y", "4i", 0.3761, 0, 0.6164], ["Sc", "2a", 0, 0, 0], ["Sc", "4i", 0.0678, 0, 0.6821], ["Pd", "4i", 0.3914, 0, 0.0616]], "relaxed_in": "r²SCAN", "starting_structure": "a calculated one from the Alexandria database"}, "ground_state": {"method": "r²SCAN", "program": "dft", "energy_above_hull_meV_per_atom": 80, "magnetic_order": "antiferromagnetic"}, "notes_on_the_results": {"notes": ["The anisotropy is not settled, since the spins' response to spin–orbit coupling could not be solved."]}, "run_times": {"this_calculation": ["r²SCAN single point with force-theorem magnetic anisotropy, stopped by an error (9 atoms, 225 k-points, spin-polarised): 2.8 min on 16 vCPUs (AMD EPYC)."]}}